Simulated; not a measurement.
{"reaction": "ReBr2 → ReBr + Br", "what": "Loss of Br from rhenium dibromide as a radical, in the gas", "about": "Each species is calculated as one uncharged molecule in vacuum, in its lowest form found, whatever its form in a real solid, liquid or vapour. Molecules are chosen to fill series, and some have never been made.", "series": ["Loss of Br from MBr2 as a radical, in the gas", "Loss of X from ReX2 as a radical, in the gas", "Loss of Br from ReBrₙ as a radical, in the gas"], "method": {"program": "The DFT code, in Gaussian basis sets, with all electrons and scalar relativity (X2C).", "structures": "Shapes, conformers and spins were searched with the learned potential OrbMol-v2. The lowest few of each spin were then relaxed in PBE0-D3(BJ), which also gave the harmonic vibrations. That used x2c-TZVPPall on C and H, and the energies' basis on other atoms.", "energies": "Single points on those structures, each with a search for lower electronic states, in x2c-TZVPPall (quadruple zeta from K on) with added diffuse functions, and with no counterpoise correction. Open shells are unrestricted, and so is a singlet where that lowers it. Each species has the spin that is lowest in ωB97M-V, which is the main method. ωB97M(2) is a double hybrid. Its second-order term can fail badly for a partly filled d shell, above all in the first row.", "CCSD(T)": "On restricted Hartree–Fock orbitals, in x2c-TZVPPall, plus MP2's change on going to x2c-QZVPPall with added diffuse functions. Hf to Hg instead have cc-pwCVTZ-PP and cc-pwCVQZ-PP, with core potentials. The valence is correlated, with any shells just under it, and the rest is frozen. It isn't extrapolated to a complete basis.", "thermal_terms": "An ideal gas at 1 bar, of rigid rotors with PBE0-D3(BJ)'s unscaled harmonic vibrations. The entropy of modes under about 100 cm⁻¹ is damped by Grimme's formula. Only one conformer counts, so entropies and free energies of floppy molecules are rough. All the methods share these terms, and the spin–orbit shift.", "charges_and_bond_orders": "Intrinsic charges and spin populations come from the DFT code's own form of intrinsic atomic orbitals, and bond orders are Wiberg–Mayer indices in similar orbitals.", "spin_orbit_coupling": "Its shift is that of self-consistent two-component PBE0, in a triple-zeta basis with spin–orbit core potentials on heavy atoms. A light degenerate radical has its first-order lowering instead, and a free F, Cl or Br atom has its hydride's shift plus that lowering (an atom's from the DFT code's built-in PBE atom)."}, "check_against_measurements": "On 30 measured transition metals' bond enthalpies (nearly all to F, Cl or methyl, and none of them to Zr or Hf), ωB97M-V is off by a mean of 18 kJ/mol (4.8%), and passes the marks that were set beforehand. Its changes between like molecules are 23% off, and 47 of the 49 clear ones have the right sign. The other methods' mean errors are PBE0-D3(BJ) 3.7%, r²SCAN-D4 6.2%, ωB97M(2) 5.3%, CCSD(T) 3.8% on 25. CCSD(T)'s leaves out 1 case with a free Cu atom or opposed spins, withheld by a rule made after this check showed that such values can be far off.", "check_of_the_search": "Of 139 random reactions that were searched again, with 2.5 times the effort and other random starts, 0 of 263 species and 2 of 32 saddles came out over 4 kJ/mol lower. The largest fall in a barrier was 41 kJ/mol (13%). The reaction enthalpies moved by a mean of 0.1 kJ/mol (0.04%). That leaves out 1 whose repeat hadn't ended.", "doubts": ["Some of these results are doubtful; see the notes after them."], "products_less_reactants": {"enthalpy_at_298_K_kJ_per_mol": {"ωB97M-V": 378.4, "PBE0-D3(BJ)": 421.4, "r²SCAN-D4": 435.1, "ωB97M(2)": 405.3, "CCSD(T)": 399.9}, "agreement": "The 5 values agree on its sign. They span 57 kJ/mol, or 15% of ωB97M-V's.", "its_parts_kJ_per_mol": {"ωB97M-V electronic energy": 396.0, "spin–orbit shift": -16.1, "PBE0-D3(BJ) zero-point energy": -1.8, "heating to 298 K": 0.3}, "PBE0-D3(BJ)_entropy_at_298_K_J_per_mol_K": 127, "ωB97M-V_Gibbs_energy_at_1_bar_kJ_per_mol": {"298 K": 341, "500 K": 313, "700 K": 285}, "D3(BJ)_dispersion's_part_of_PBE0's_value_kJ_per_mol": 4.6}, "the_broken_bond_in_PBE0-D3(BJ)": {"ligand": "Br", "distances_Å": {"Re–Br": 2.416}, "bond_order": 0.8, "relaxed_force_constant_N_per_m": 220, "ligand's_intrinsic_charge_e": -0.45, "ligand's_Bader_charge_e": -0.52, "electronic_energy_to_part_the_unrelaxed_fragments_kJ_per_mol": 444, "their_relaxation_afterwards_kJ_per_mol": {"the rest": -6, "the ligand": 0}}, "ceilings_on_the_rate": {"method": "A rough ceiling, as no path was searched: the equilibrium constant, times the rate at which the two products would rejoin if every collision of hard spheres 5 Å across did so, and at most kT/h. A barrier to rejoining, a change of spin or the need to line up makes the real rate lower, perhaps by powers of ten. It's the forward rate alone, in the high-pressure limit, so a small molecule at a reactor's pressure can be far slower, and a surface far faster. The rates aren't checked against measurements, and an error of 10 kJ/mol changes one 8-fold at 300 °C. The methods share their entropies, whose error can be tenfold too, and isn't in the spread.", "200 °C": {"log10_of_the_rate_per_s": {"ωB97M-V": -25.3, "PBE0-D3(BJ)": -30.0, "r²SCAN-D4": -31.5, "ωB97M(2)": -28.2, "CCSD(T)": -27.7}, "spread_across_methods_in_powers_of_ten": 6.3, "in_ωB97M-V": {"set_by": "the products' parting", "ΔH_kJ_per_mol": 378, "log10_of_the_prefactor_of_exp(−ΔH/RT)_per_s": 16.4}}, "300 °C": {"log10_of_the_rate_per_s": {"ωB97M-V": -18.0, "PBE0-D3(BJ)": -21.9, "r²SCAN-D4": -23.1, "ωB97M(2)": -20.4, "CCSD(T)": -19.9}, "spread_across_methods_in_powers_of_ten": 5.2, "in_ωB97M-V": {"set_by": "the products' parting", "ΔH_kJ_per_mol": 377, "log10_of_the_prefactor_of_exp(−ΔH/RT)_per_s": 16.4}}, "400 °C": {"log10_of_the_rate_per_s": {"ωB97M-V": -12.8, "PBE0-D3(BJ)": -16.2, "r²SCAN-D4": -17.2, "ωB97M(2)": -14.9, "CCSD(T)": -14.5}, "spread_across_methods_in_powers_of_ten": 4.4, "in_ωB97M-V": {"set_by": "the products' parting", "ΔH_kJ_per_mol": 377, "log10_of_the_prefactor_of_exp(−ΔH/RT)_per_s": 16.4}}}, "species": [{"species": "ReBr2", "name": "rhenium dibromide", "formula": "Br2Re", "spin": "sextet", "⟨S²⟩_in_ωB97M-V": 8.762, "spins_tried": ["doublet", "quartet", "sextet"], "starts_relaxed": {"by the learned potential": 26, "by DFT, until clearly higher": 9}, "in_PBE0-D3(BJ)": {"bonds_to_the_centre": [{"ligand": "Br", "count": 2, "distances_Å": {"Re–Br": 2.416}, "bond_order": 0.8, "relaxed_force_constant_N_per_m": 220, "ligand's_intrinsic_charge_e": -0.45}], "angles_degrees": {"Br–Re–Br": [180]}, "centre's_charge_e": {"intrinsic": 0.89, "Bader": 1.04}, "centre's_intrinsic_spin_population": 4.72, "dipole_moment_D": 0.0, "highest_filled_level_eV": -7.07, "orbital_gap_eV": 3.43, "zero_point_energy_kJ_per_mol": 3.5, "entropy_at_298_K_J_per_mol_K": 323, "strongest_harmonic_infrared_bands_[cm⁻¹,km/mol]": [[281, 72]], "atoms_Å": "Re 0.000 0.000 0.000; Br -1.252 -2.020 -0.435; Br 1.252 2.020 0.435"}}, {"species": "ReBr", "name": "rhenium monobromide", "formula": "BrRe", "spin": "quintet", "⟨S²⟩_in_ωB97M-V": 6.094, "spins_tried": ["singlet", "triplet", "quintet", "septet"], "electronic_energies_of_other_low_spins_over_this_one_kJ_per_mol": {"septet": {"ωB97M-V": 4.1, "PBE0-D3(BJ)": -28.2, "r²SCAN-D4": -39.7, "ωB97M(2)": -15.2}}, "starts_relaxed": {"by the learned potential": 44, "by DFT, until clearly higher": 4}, "in_PBE0-D3(BJ)": {"bonds_to_the_centre": [{"ligand": "Br", "count": 1, "distances_Å": {"Re–Br": 2.319}, "bond_order": 1.17, "relaxed_force_constant_N_per_m": 265, "ligand's_intrinsic_charge_e": -0.25}], "centre's_charge_e": {"intrinsic": 0.25, "Bader": 0.39}, "centre's_intrinsic_spin_population": 3.9, "dipole_moment_D": 2.31, "highest_filled_level_eV": -5.41, "orbital_gap_eV": 2.05, "zero_point_energy_kJ_per_mol": 1.7, "entropy_at_298_K_J_per_mol_K": 275, "strongest_harmonic_infrared_bands_[cm⁻¹,km/mol]": [[284, 8]], "atoms_Å": "Re 0.000 0.000 0.000; Br -1.394 -1.839 -0.238"}}, {"species": "Br", "name": "bromine atom", "formula": "Br", "smiles": "[Br]", "spin": "doublet", "⟨S²⟩_in_ωB97M-V": 0.752}], "notes_on_the_results": {"doubts": ["The methods disagree on the spin of ReBr: the septet is lower in PBE0-D3(BJ) and r²SCAN-D4 and ωB97M(2). Every value is for the quintet.", "The DFT code warned of ReBr in r²SCAN-D4 (unstable start), so that method's value is less sure."]}, "run_times": ["search over shapes, conformers and spins, with the learned potential OrbMol-v2, 2 runs (2 to 3 atoms): 19 s each on 4 vCPUs (AMD EPYC).", "PBE0-D3(BJ) relaxations and vibrations, in the DFT code, 3 runs (1 to 3 atoms): 7 to 3,584 s each on 4 vCPUs (AMD EPYC, Intel Xeon).", "single points in four functionals, with PBE0's charges and bond orders, in the DFT code, 4 runs (1 to 3 atoms): 12 to 152 s each on 4 vCPUs (AMD EPYC, Intel Xeon).", "PBE0 single points without and with spin–orbit coupling, in the DFT code, 3 runs (2 to 3 atoms): 3 to 55 s each on 4 vCPUs (AMD EPYC).", "CCSD(T) in a triple-zeta basis, and MP2 in a quadruple-zeta one, in the DFT code, 2 runs (2 to 3 atoms): 56 to 73 s each on 8 vCPUs (AMD EPYC).", "CCSD(T) in a triple-zeta basis, and MP2 in a quadruple-zeta one, in the DFT code (1 atoms): 4 s on 4 vCPUs (AMD EPYC).", "PBE0-D3(BJ) single points of the two unrelaxed fragments, in the DFT code (2 atoms): 22 s on 4 vCPUs (AMD EPYC)."]}